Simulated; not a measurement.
{"formula": "C8H16Br4S4Sn", "space_group": "Cmcm", "property": "band gap under pressure", "method": {"name": "r²SCAN+rVV10, from cells of slightly less and more volume with the shape and atoms relaxed, at 0 K", "program": "dft", "known_error": "In our tests of r²SCAN on nine mostly stiff crystals without moments, the gap's dE/d ln V was on average 1.0 eV from the measured one and its dE/dP 7 meV per GPa, though a soft crystal's error per GPa can be many times that."}, "notes": ["Its molecules, chains or layers are only weakly bound to one another, so the modulus, and any slope per GPa, is rough.", "The slopes leave out spin–orbit coupling, which can change them.", "The remaining notes are on the crystal's structure and ground state.", "The gap in r²SCAN+rVV10 is typically 20 to 30% too narrow, by our tests."], "caution": "Some of these results are doubtful; see the notes after them.", "values": {"gap_slope_with_pressure_meV_per_GPa": 16.7, "gap_slope_with_log_volume_eV": -0.23, "least_direct_gap_slope_with_log_volume_eV": -0.15, "hydrostatic_bulk_modulus_GPa": 14.0}, "structure": {"cell": {"a": 10.409, "b": 8.248, "c": 19.644}, "sites": [["Sn", "4c", 0, 0.1783, 0.25], ["C", "16h", 0.134, 0.4029, 0.1046], ["C", "16h", 0.1769, 0.4467, 0.566], ["H", "16h", 0.0982, 0.3798, 0.5425], ["H", "16h", 0.1055, 0.3036, 0.0711], ["H", "16h", 0.2125, 0.3623, 0.1371], ["H", "16h", 0.2248, 0.3642, 0.6009], ["S", "8e", 0.2085, 0, 0], ["S", "8f", 0, 0.4414, 0.162], ["Br", "8f", 0, 0.017, 0.648], ["Br", "8g", 0.2484, 0.1958, 0.25]], "relaxed_in": "r²SCAN+rVV10", "starting_structure": "a measured one from the Crystallography Open Database"}, "ground_state": {"method": "r²SCAN+rVV10", "program": "dft", "energy_above_hull_meV_per_atom": 46, "band_gap_eV": 1.64, "band_gap_with_spin_orbit_eV": 1.65, "magnetic_order": "none"}, "notes_on_the_results": {"notes": ["With 2% less and more volume (steps of 0.02 in ln V), and the shape and atoms relaxed, the pressure changes by +0.31 and −0.25 GPa, which is a bulk modulus of 14.0 GPa. Each 1% of volume changes a by 0.25%, b by 0.61% and c by 0.14%.", "The r²SCAN+rVV10 gap changes by +6 meV when squeezed and by −3 meV when stretched, so dE/d ln V is −0.23 eV and dE/dP is 16.7 meV per GPa. The two sides differ, so that slope is rough.", "The least direct gap changes by +4 meV when squeezed and by −2 meV when stretched, so its dE/d ln V is −0.15 eV and its dE/dP is 10.9 meV per GPa.", "A slope of under 1 eV in the volume is within the method's error, so even its sign is unsure."]}, "run_times": {"this_property": ["r²SCAN+rVV10 relaxation in a fixed cell, 8 runs (66 atoms, 48 k-points): from 16 s (1 step) to 55 s (8 steps) on 16 vCPUs, summing to 4.3 min.", "r²SCAN+rVV10 single point with band energies, 3 runs (66 atoms, 16 k-points, bands at 26 k-points): 16 to 24 s each on 16 vCPUs, summing to 60 s.", "Together these used 86 vCPU-minutes."]}}